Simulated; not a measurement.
{"formula": "Ba3La2UN6", "space_group": "C2/m", "property": "electric field gradients and quadrupole couplings", "method": {"name": "r²SCAN", "program": "our DFT code", "known_error": "In our tests on 74 crystals, 83 quadrupole couplings of various elements lay typically 10% from the measured ones, and within 25% four times in five, though small ones can be far off."}, "notes": ["The gradients are for atoms at rest. Vzz is the tensor's principal value of largest size. A coupling is the size of eQVzz/h, for the isotope's tabulated quadrupole moment Q (Stone, IAEA, INDC(NDS)-0833, 2021). A site's number counts its element's sites in the structure's order.", "Spin–orbit coupling is left out, which can move the gradients at and beside U. In our tests it moved some heavy elements' by next to nothing, and Bi's in Bi₂Se₃ by over half.", "The remaining notes are on the crystal's structure and ground state.", "In our tests against measurement, r²SCAN bound U₂N₃ too strongly, by 0.12 to 0.15 eV per atom, though it had UN's formation energy right.", "With spin–orbit coupling a gap in r²SCAN is usually too narrow, so it needn't be nearer the real one than the gap without."], "caution": "The crystal's structure or ground state is in some doubt; see the notes after the results.", "structure": {"cell": {"a": 6.473, "b": 11.2, "c": 6.706, "beta": 108.18}, "sites": [["Ba", "2a", 0, 0, 0], ["Ba", "4g", 0, 0.3345, 0], ["La", "4h", 0, 0.1662, 0.5], ["U", "2d", 0, 0.5, 0.5], ["N", "4i", 0.2709, 0, 0.7067], ["N", "8j", 0.2075, 0.3569, 0.6893]], "relaxed_in": "r²SCAN", "starting_structure": "a calculated one from the Alexandria database"}, "values": {"sites": {"Ba1": {"Vzz_1e21_V_per_m2": -25.9, "asymmetry": 0.2, "isotope": "137Ba", "quadrupole_coupling_size_MHz": 148, "highest_NQR_line_MHz": 74.4}, "Ba2": {"Vzz_1e21_V_per_m2": -20.9, "asymmetry": 0.13, "isotope": "137Ba", "quadrupole_coupling_size_MHz": 120, "highest_NQR_line_MHz": 59.9}, "La": {"Vzz_1e21_V_per_m2": 17.5, "asymmetry": 0.1, "isotope": "139La", "quadrupole_coupling_size_MHz": 87.1, "highest_NQR_line_MHz": 18.7}, "U": {"Vzz_1e21_V_per_m2": null}, "N1": {"Vzz_1e21_V_per_m2": 0.52, "asymmetry": 0.56, "Vzz_axis": "at 12° to its shortest bond (to U)", "isotope": "14N", "quadrupole_coupling_size_MHz": 0.259, "highest_NQR_line_MHz": 0.231}, "N2": {"Vzz_1e21_V_per_m2": 0.73, "asymmetry": 0.36, "Vzz_axis": "at 34° to its shortest bond (to U)", "isotope": "14N", "quadrupole_coupling_size_MHz": 0.363, "highest_NQR_line_MHz": 0.304}}}, "ground_state": {"method": "r²SCAN", "program": "our DFT code", "energy_above_hull_meV_per_atom": 0, "magnetic_order": "none"}, "repeats": [{"of": "a calculation of field gradients", "report": ["Where the record gives no value, any figure that this repeat has for it isn't a value either.", "Electric field gradients at N, by VASP in r²SCAN, for the crystal at rest. Vzz is the tensor's principal value of largest size, in 10²¹ V/m², and η its asymmetry. C_Q is the size of eQVzz/h, for ¹⁴N, which has spin 1 and Q = +20.44 mb. Every atom is held where it was in our DFT code's calculation of the field gradients.", "N1: Vzz = +0.51 at 13° to its shortest bond (to U) and η = 0.60, so ¹⁴N has C_Q = 0.253 MHz and its highest NQR line at 0.227 MHz.", "N2: Vzz = +0.74 at 36° to its shortest bond (to U) and η = 0.37, so ¹⁴N has C_Q = 0.365 MHz and its highest NQR line at 0.308 MHz.", "Of these sites N2 counts, since its gradient is the largest.", "Vzz at other sites: Ba1 −25.1, Ba2 −20.3, La +17.1, U +16.2. Vzz at U is unsure, since the f shell may be partly filled, and this calculation can't be relied on for which of its orbitals are filled.", "Spin–orbit coupling is left out, which can move the gradients at and beside U.", "In our tests in r²SCAN, gradients of under 10²¹ V/m² differed between the two codes by 0.09 × 10²¹ or more at one site in ten.", "The number of sites follows from the structure, which the repeat holds, so it isn't checked."]}], "notes_on_the_results": {"notes": ["In 10²¹ V/m², Vzz comes out as +17.4 (asymmetry 0.21) at U. That isn't given as a value, since the f shell may be partly filled, and this calculation can't be relied on for which of its orbitals are filled.", "By Löwdin's projections, N1's p orbital along the axis of Vzz holds 1.34 electrons, and the two across it 1.37 each on average; N2's p orbital along the axis of Vzz holds 1.33 electrons, and the two across it 1.37 each on average. These counts move charge from anions to cations, so they compare only between sites with like neighbours, and to about 0.03 electron. In our tests an imbalance of under 0.2 electron followed the gradient poorly.", "The remaining notes are on the crystal's structure and ground state.", "In r²SCAN, a gap as narrow as this crystal's is often half the real one, or less."]}, "run_times": {"this_property": ["Our DFT code, r²SCAN single point with electric field gradients (12 atoms, 180 k-points): 19 s on 4 vCPUs (AMD EPYC).", "Our DFT code, r²SCAN single point (12 atoms, 180 k-points): 51 s on 4 vCPUs (Intel Xeon).", "Together these used 4.7 vCPU-minutes."]}}